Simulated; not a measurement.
{"material": "amorphous SiO₂/largely crystalline HfO₂ with an oxide layer of 50% Be and 50% Ti", "family": "dipole layers between amorphous silica and largely crystalline hafnia", "design": {"dopant": "Ti", "codopant": "Be", "share": 50}, "added_cations_1e14_per_cm2": {"Be": 3.63, "Ti": 3.63}, "method": "Learned potentials made this structure. NEP89 quenched the two films, and PET-MAD relaxed them, and then, with every mass set to 25 u, melted the middle of the stack at 5000 K, held it at 3200 K for 4.5 ps, cooled it to 1400 K in 9 ps and then to 100 K, and relaxed it. r²SCAN at 500 eV (PAW, Γ point, dipole correction) then relaxed it for up to 12 steps, towards 0.12 eV/Å. Atoms tagged 0 stayed where the potentials put them, and those tagged 2 moved as one body. The undoped stacks' and crystalline oxides' values were calculated beforehand in the DFT code, with the same PAW files. A threshold shift is the vacuum step of a blank, which is the same stack with a layer of HfO₂, less this stack's.", "check_against_measurements": "This method missed its check: for six elements, differences between mean shifts were 0.32 V off, where 0.25 was allowed and predicting no change gives 0.44. That supports a large change's direction, and not its size. The other quantities are unchecked. No measured shift was compared for Be. Measured with Ti alone, in other stacks: about +0.25 V for 1 nm of its oxide (Maeng et al., Applied Physics Letters 96, 082905, 2010).", "limits": "There is no silicon channel, gate metal or fixed charge, and the layer was put at the interface by hand. The potentials have no explicit long-range electrostatics. PET-MAD's energies favour large dipoles more than r²SCAN's do, so it probably exaggerates differences between layers. The slab's free faces can set its gap. The melt's height is fixed by an assumed volume for each oxide, which the added thickness mostly repeats.", "note": "This is one small glass. Its step scatters from glass to glass by 0.6 to 1.2 V, depending on the layer, so only the mean of many is a prediction. A state's shares are as the DFT code divides it among the atoms, and another division would give other shares.", "zero_of_the_shifts": "The blank only adds HfO₂ to HfO₂, which should shift nothing, yet its vacuum step lies 0.26 ± 0.05 V from that of the stack with no layer, for an unknown cause. So the zero of these shifts is unsure by about that much, and those from the blank were mostly more negative than the measured ones.", "threshold_shift_of_all_cells_V": {"mean": 0.081, "standard_error": 0.068, "cells": 128, "mean_from_the_stack_with_no_layer": 0.345}, "r2SCAN": {"vacuum_step_hafnia_less_silica_eV": -3.117, "slab_gap_eV": 1.87, "highest_filled_state_shares": {"O": 0.95, "Si": 0.03, "Hf": 0.0, "Be": 0.02, "Ti": 0.0}, "lowest_empty_state_shares": {"O": 0.2, "Si": 0.0, "Hf": 0.04, "Be": 0.0, "Ti": 0.76}, "threshold_shift_V": 2.141, "largest_force_left_eV_per_angstrom": 0.205, "dopants": {"Be": {"effective_coordination_number": 3.06, "oxygen_bond_angstrom": 1.557, "share_of_its_oxygens_on_Si": 0.36, "share_of_its_oxygens_on_Hf": 0.64}, "Ti": {"effective_coordination_number": 4.53, "oxygen_bond_angstrom": 1.875, "share_of_its_oxygens_on_Si": 0.3, "share_of_its_oxygens_on_Hf": 0.85}}, "Si_O_Si_bridges": 40, "oxygens_on_one_Si": 16, "O_O_bonds": 0}, "structure_from_the_learned_potentials": {"cell_angstrom": [10.5, 10.5, 28.0], "elements": "O O O O O O Si O Si Si Si O O O O O Si Si Si O O O O O O Si Si Si O O O Si O O O O Si O O O O Si O O O O Si Si O O Si Si O O Si O O O O O Si Si Si Si O O O Si O O O Si O O Hf O O Hf O Hf O O O Hf O Hf O O O O Hf O Hf Hf Hf Hf O O O O O O Hf O O O Hf O Hf O O O O Hf O O Hf Hf O O O Hf O O Hf O Hf O O O Hf Hf O O O Hf Hf O O O O Hf O O Be O Ti O O Ti O O O O Be Be O O Ti O Be O O Ti", "tags": "10111001101101000101001001100010000101111001000010001111001111100101010121112212222122111221211121121122211112112222121221122112211122122111222111111111111111111111", "positions_angstrom": [[7.918, 2.616, 9.714], [5.072, 6.774, 6.402], [5.747, 5.566, 9.642], [7.962, 4.095, 11.701], [0.308, 7.325, 17.39], [7.881, 7.636, 6.065], [1.552, 8.604, 6.407], [5.769, 7.99, 10.601], [4.129, 5.24, 9.744], [4.148, 9.952, 6.24], [7.976, 10.26, 11.394], [0.475, 6.864, 14.294], [2.979, 3.093, 6.309], [3.074, 0.249, 14.47], [3.766, 5.393, 8.132], [9.77, 1.144, 8.496], [4.413, 2.364, 6.541], [5.617, 8.452, 12.117], [8.202, 1.289, 8.9], [3.883, 3.734, 10.367], [1.189, 4.68, 7.891], [5.832, 3.13, 6.233], [1.547, 8.227, 11.684], [2.469, 7.542, 7.272], [9.342, 5.638, 5.344], [9.727, 5.918, 13.884], [10.243, 8.619, 18.245], [9.357, 4.074, 5.79], [6.7, 7.83, 8.256], [0.802, 9.751, 7.271], [0.996, 6.717, 9.691], [0.252, 5.694, 8.752], [4.373, 0.968, 5.692], [9.897, 6.681, 7.752], [2.63, 5.498, 5.809], [7.976, 6.541, 10.429], [3.447, 0.871, 8.694], [9.303, 9.318, 11.572], [0.71, 9.998, 9.953], [6.856, 9.51, 12.299], [9.797, 5.675, 12.294], [7.42, 2.819, 6.513], [1.883, 1.278, 8.51], [4.93, 5.525, 15.412], [0.444, 3.66, 5.702], [4.423, 2.023, 8.129], [1.805, 4.212, 6.434], [0.62, 0.262, 8.51], [5.645, 7.162, 13.163], [3.784, 10.035, 7.832], [9.432, 7.019, 6.211], [6.34, 7.835, 6.679], [4.242, 9.215, 12.408], [9.782, 4.811, 9.755], [6.58, 6.954, 9.671], [8.278, 6.643, 14.163], [8.34, 2.939, 5.104], [7.462, 1.465, 7.446], [3.142, 7.461, 17.066], [3.788, 1.018, 10.293], [4.262, 2.351, 11.19], [8.861, 5.28, 10.999], [4.918, 6.932, 14.605], [3.541, 6.37, 6.857], [8.438, 3.956, 7.188], [7.716, 10.487, 9.781], [2.795, 9.296, 5.534], [7.448, 2.628, 11.263], [5.598, 9.187, 6.115], [0.8, 10.21, 12.832], [0.24, 7.899, 5.668], [0.418, 9.408, 11.418], [7.813, 3.26, 20.877], [3.389, 6.312, 10.677], [2.213, 6.919, 18.762], [9.486, 9.968, 17.738], [7.812, 10.261, 20.878], [3.974, 1.506, 21.375], [8.91, 1.22, 15.969], [1.309, 6.755, 22.47], [7.856, 1.508, 22.835], [10.341, 6.757, 21.076], [10.34, 3.257, 21.078], [7.587, 3.295, 18.674], [2.603, 5.006, 22.846], [1.309, 3.255, 22.47], [1.193, 8.916, 18.955], [1.548, 5.508, 16.348], [1.055, 5.23, 18.945], [7.856, 5.007, 22.833], [6.563, 3.254, 22.464], [8.828, 9.171, 15.059], [9.226, 5.006, 21.362], [2.188, 3.476, 18.795], [4.896, 4.885, 17.369], [7.534, 10.366, 18.71], [0.163, 1.505, 22.89], [6.338, 4.826, 18.924], [1.305, 1.327, 18.888], [5.416, 1.504, 22.896], [8.146, 1.291, 11.952], [3.717, 8.593, 19.267], [1.309, 10.254, 22.47], [0.162, 5.006, 22.892], [2.562, 6.759, 20.889], [7.248, 3.047, 14.414], [10.21, 5.099, 17.281], [5.573, 6.752, 17.788], [10.241, 0.127, 14.677], [10.339, 10.255, 21.079], [0.984, 0.769, 16.147], [3.821, 1.314, 19.243], [5.087, 10.255, 21.083], [6.563, 6.754, 22.464], [2.604, 1.509, 22.847], [5.416, 8.504, 22.895], [4.902, 8.615, 17.558], [9.226, 1.506, 21.363], [3.606, 3.218, 17.431], [2.561, 3.26, 20.887], [7.814, 6.759, 20.877], [7.373, 6.681, 18.802], [3.321, 7.383, 14.394], [2.604, 8.508, 22.844], [3.975, 8.505, 21.373], [9.733, 4.698, 15.013], [2.563, 9.136, 13.381], [5.416, 5.005, 22.895], [7.855, 8.507, 22.832], [8.945, 1.582, 19.178], [4.881, 1.511, 17.348], [10.19, 1.588, 17.504], [0.162, 8.504, 22.892], [5.087, 3.255, 21.083], [6.553, 8.624, 18.969], [6.563, 10.254, 22.465], [9.227, 8.505, 21.362], [8.901, 5.085, 19.08], [6.437, 1.594, 18.826], [5.785, 8.038, 15.54], [5.088, 6.754, 21.081], [3.974, 5.005, 21.374], [2.561, 10.261, 20.888], [6.076, 10.291, 17.194], [3.928, 1.495, 14.043], [9.082, 8.152, 19.277], [7.779, 7.795, 15.399], [8.246, 6.82, 16.943], [5.882, 2.393, 11.337], [1.762, 7.108, 15.61], [4.874, 1.873, 15.284], [3.372, 10.35, 17.174], [9.964, 1.95, 13.884], [3.569, 5.193, 19.056], [2.056, 7.018, 10.669], [6.058, 2.844, 15.306], [0.74, 3.312, 17.423], [1.48, 9.055, 15.273], [8.893, 2.892, 14.966], [6.141, 3.263, 16.906], [2.312, 10.403, 15.833], [3.735, 2.163, 12.689], [8.858, 3.422, 17.082], [2.509, 10.475, 18.942]]}, "structure_after_r2SCAN": {"cell_angstrom": [10.5, 10.5, 28.0], "elements": "O O O O O O Si O Si Si Si O O O O O Si Si Si O O O O O O Si Si Si O O O Si O O O O Si O O O O Si O O O O Si Si O O Si Si O O Si O O O O O Si Si Si Si O O O Si O O O Si O O Hf O O Hf O Hf O O O Hf O Hf O O O O Hf O Hf Hf Hf Hf O O O O O O Hf O O O Hf O Hf O O O O Hf O O Hf Hf O O O Hf O O Hf O Hf O O O Hf Hf O O O Hf Hf O O O O Hf O O Be O Ti O O Ti O O O O Be Be O O Ti O Be O O Ti", "tags": "10111001101101000101001001100010000101111001000010001111001111100101010121112212222122111221211121121122211112112222121221122112211122122111222111111111111111111111", "positions_angstrom": [[7.952, 2.622, 9.718], [5.072, 6.774, 6.402], [5.742, 5.661, 9.683], [7.956, 4.185, 11.648], [0.146, 7.797, 17.189], [7.881, 7.636, 6.065], [1.552, 8.604, 6.407], [5.801, 8.165, 10.51], [4.13, 5.331, 9.731], [4.148, 9.952, 6.24], [8.01, 10.341, 11.426], [0.532, 7.267, 14.135], [2.979, 3.093, 6.309], [3.121, 0.636, 14.317], [3.766, 5.393, 8.132], [9.77, 1.144, 8.496], [4.413, 2.364, 6.541], [5.612, 8.647, 11.998], [8.202, 1.289, 8.9], [3.933, 3.809, 10.278], [1.189, 4.68, 7.891], [5.832, 3.13, 6.233], [1.555, 8.372, 11.706], [2.469, 7.542, 7.272], [9.342, 5.638, 5.344], [9.699, 6.446, 13.764], [10.15, 9.182, 17.931], [9.357, 4.074, 5.79], [6.7, 7.83, 8.256], [0.802, 9.751, 7.271], [0.972, 6.708, 9.735], [0.252, 5.694, 8.752], [4.373, 0.968, 5.692], [9.897, 6.681, 7.752], [2.63, 5.498, 5.809], [7.976, 6.643, 10.42], [3.447, 0.871, 8.694], [9.32, 9.388, 11.63], [0.683, 9.96, 9.9], [6.876, 9.627, 12.337], [9.735, 5.874, 12.268], [7.42, 2.819, 6.513], [1.883, 1.278, 8.51], [4.938, 5.97, 15.273], [0.444, 3.66, 5.702], [4.423, 2.023, 8.129], [1.805, 4.212, 6.434], [0.62, 0.262, 8.51], [5.636, 7.367, 13.026], [3.784, 10.035, 7.832], [9.432, 7.019, 6.211], [6.34, 7.835, 6.679], [4.274, 9.481, 12.252], [9.76, 4.836, 9.756], [6.582, 7.029, 9.669], [8.331, 7.301, 13.978], [8.34, 2.939, 5.104], [7.462, 1.465, 7.446], [3.131, 8.09, 16.838], [3.791, 1.075, 10.291], [4.289, 2.453, 11.1], [8.852, 5.378, 10.97], [4.88, 7.345, 14.447], [3.541, 6.37, 6.857], [8.438, 3.956, 7.188], [7.723, 10.519, 9.828], [2.795, 9.296, 5.534], [7.476, 2.697, 11.252], [5.598, 9.187, 6.115], [0.833, 10.568, 12.619], [0.24, 7.899, 5.668], [0.416, 9.508, 11.392], [7.751, 3.875, 20.602], [3.391, 6.412, 10.656], [2.122, 7.373, 18.441], [9.437, 10.544, 17.393], [7.751, 10.876, 20.602], [3.913, 2.122, 21.099], [8.866, 1.853, 15.635], [1.247, 7.371, 22.194], [7.795, 2.124, 22.559], [10.279, 7.373, 20.8], [10.278, 3.872, 20.802], [7.533, 3.841, 18.426], [2.542, 5.621, 22.57], [1.248, 3.871, 22.195], [1.114, 9.478, 18.612], [1.737, 6.138, 16.53], [0.982, 5.658, 18.857], [7.794, 5.623, 22.557], [6.502, 3.87, 22.189], [8.783, 9.922, 14.632], [9.165, 5.622, 21.087], [2.178, 3.948, 18.524], [4.868, 5.426, 17.209], [7.508, 10.89, 18.441], [0.101, 2.121, 22.615], [6.329, 5.416, 18.69], [1.237, 1.843, 18.58], [5.355, 2.12, 22.62], [8.217, 1.372, 12.004], [3.642, 9.242, 19.006], [1.248, 10.87, 22.195], [0.101, 5.622, 22.616], [2.501, 7.375, 20.613], [7.173, 3.693, 14.226], [10.246, 5.577, 17.15], [5.491, 7.33, 17.581], [10.149, 0.895, 14.242], [10.277, 10.871, 20.804], [0.914, 1.274, 15.768], [3.719, 1.956, 18.986], [5.026, 10.871, 20.807], [6.502, 7.37, 22.188], [2.542, 2.124, 22.571], [5.354, 9.12, 22.62], [4.861, 9.191, 17.303], [9.165, 2.122, 21.087], [3.607, 3.771, 17.17], [2.5, 3.876, 20.612], [7.752, 7.375, 20.602], [7.299, 7.337, 18.518], [3.292, 7.736, 14.174], [2.542, 9.124, 22.569], [3.914, 9.121, 21.097], [9.655, 5.337, 14.997], [2.613, 9.539, 13.225], [5.355, 5.621, 22.62], [7.794, 9.123, 22.556], [8.916, 2.15, 18.904], [4.858, 2.057, 17.139], [10.162, 2.118, 17.203], [0.1, 9.12, 22.617], [5.026, 3.871, 20.807], [6.426, 9.235, 18.802], [6.502, 10.87, 22.189], [9.165, 9.121, 21.086], [8.842, 5.748, 18.751], [6.4, 2.129, 18.608], [5.622, 8.599, 15.266], [5.026, 7.37, 20.805], [3.913, 5.621, 21.098], [2.5, 10.877, 20.613], [6.082, 10.845, 16.918], [3.937, 1.896, 13.926], [8.976, 8.85, 19.016], [7.679, 8.596, 15.008], [8.0, 7.908, 16.677], [5.916, 2.392, 11.324], [1.802, 7.619, 15.413], [4.87, 2.39, 15.097], [3.329, 10.937, 16.944], [9.945, 2.752, 13.604], [3.519, 5.74, 18.832], [2.044, 7.099, 10.668], [5.999, 3.423, 15.116], [0.771, 3.821, 17.106], [1.566, 9.452, 15.152], [8.818, 3.556, 14.772], [6.136, 3.803, 16.712], [2.257, 10.871, 15.61], [3.686, 2.456, 12.57], [8.862, 3.938, 16.896], [2.459, 10.979, 18.68]]}, "run_times": ["melt and quench of 2 cells with the learned potential PET-MAD, 64 runs (164 atoms): 2,217 to 6,527 s each on 4 vCPUs (AMD EPYC, Intel Xeon).", "r²SCAN relaxation, 128 runs (164 atoms): 104 to 839 s each on 16 vCPUs (AMD EPYC, Intel Xeon).", "HSE06 single point, 4 runs (164 atoms): 380 to 562 s each on 16 vCPUs (AMD EPYC)."]}